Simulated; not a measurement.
{"formula": "MnAlF5", "space_group": "Cmcm", "property": "surface energy and band edges", "of": {"face": "(0 0 1)", "termination": "half a plane of AlF, with 2 F at 1.28 Å beneath it as cut"}, "method": {"name": "r²SCAN+U (U = 1.7 eV on Mn) on a slab, with HSE06 for the band edges that are marked so", "program": "dft", "known_error": "Magnets with a gap are untested, and on ten faces of other crystals ionisation energies were on average 0.8 eV too low in r²SCAN and 0.4 eV off in HSE06, and up to 1.7 and 1.1 too low. No slab in those tests had a U."}, "notes": ["The slab was started in the crystal's magnetic order, and no other was tried at the face.", "The band edges are the crystal's own, and leave out the face's states in the gap.", "The moments are sizes, for each element's outermost atoms, however deep those lie. Each is within a sphere whose radius is about 0.4 of its atom's shortest bond, so a change in that bond at the face changes the value by that alone.", "The cut leaves half of one plane on each side, and a face that ends in a whole plane can have very different values.", "The cut breaks 16.9 Al–F (1.77 to 1.83 Å) bonds per nm², for the two new faces together.", "With a U, the d or f electrons at a face may have several states, and no other was sought.", "The slab is bare and stoichiometric. A learned potential (PET-OMat) chose its cut and starting positions, from which r²SCAN+U relaxed it, with its middle held. A reconstruction may have been missed.", "The remaining notes are on the crystal's structure and ground state.", "In our tests on five chlorides and bromides, the gap in r²SCAN with a U was up to 1.5 eV too narrow. We have tested no fluoride, whose gap may be several eV too narrow.", "r²SCAN+U can choose the wrong magnetic order, or give one to a crystal that really has none."], "caution": "Some of these results are doubtful; see the notes after them.", "values": {"surface_energy_J_per_m2": 0.83, "ionisation_energy_eV": 9.01, "electron_affinity_eV": 4.11, "ionisation_energy_hse06_eV": 9.85, "electron_affinity_hse06_eV": 3.77, "gap_at_face_eV": 4.79, "filled_surface_states_above_valence_top_eV": 0.11, "tensile_surface_stress_averaged_over_directions_N_per_m": 1.0, "outer_atoms_move_out_from_slab_middle_A": {"Al": -0.47, "F": 1.11}, "moment_within_spheres_of_topmost_atoms_μB": {"Mn": 4.17}, "their_moment_within_spheres_in_the_crystal_μB": {"Mn": 4.19}}, "structure": {"cell": {"a": 3.59, "b": 9.897, "c": 9.52}, "sites": [["Mn", "4a", 0, 0, 0], ["Al", "4c", 0, 0.2952, 0.25], ["F", "4c", 0, 0.8079, 0.25], ["F", "8f", 0, 0.1712, 0.1165], ["F", "8f", 0, 0.4279, 0.1154]], "relaxed_in": "r²SCAN+U (U = 1.7 eV on Mn)", "starting_structure": "a measured one from the Crystallography Open Database", "slab": {"atoms": 84, "thickness_A": 28.6, "surface_cell": {"a": 5.26, "b": 7.18, "gamma": 70.1}}}, "ground_state": {"method": "r²SCAN+U", "program": "dft", "energy_above_hull_meV_per_atom": 12, "magnetic_order": "antiferromagnetic"}, "notes_on_the_results": {"notes": ["Relaxing forms new Al–F bonds of 1.72 Å in place of severed ones.", "It moves Al atoms by up to 1.9 Å, so the values are of a face that has rearranged, and may no longer end as it was cut.", "The surface stress isn't converged with thickness: a thinner slab gives 1.3 N/m.", "Another cut of this face gives 0.7 J/m²."]}, "run_times": {"this_property": ["The learned potential PET-OMat, first guess at the structure, which DFT may not use (28 atoms): 11 s on 4 vCPUs (Intel Xeon).", "The learned potential PET-OMat, screening and relaxations of candidate slabs, 5 runs: from 14 s (at most 96 atoms) to 15 min (at most 200 atoms, 6 faces) on 16 vCPUs, summing to 26 min.", "r²SCAN+U relaxation in a fixed cell, 7 runs (spin-polarised, cell with vacuum): from 87 s (56 atoms, 12 k-points, 6 steps) to 3.9 min (168 atoms, 2 k-points, 9 steps) on 16 vCPUs (AMD EPYC), summing to 17 min.", "r²SCAN+U single point, 13 runs (spin-polarised): from 9 s (28 atoms, 36 k-points) to 2.5 min (168 atoms, 6 k-points, cell with vacuum) on 16 vCPUs (AMD EPYC), summing to 12 min.", "r²SCAN+U single point with band energies, 3 runs (84 atoms, 12 k-points, spin-polarised, cell with vacuum): from 2.7 min (bands at 18 k-points) to 3.6 min (bands at 29 k-points) on 16 vCPUs (AMD EPYC), summing to 9.7 min.", "r²SCAN+U single point with band energies, 2 runs (28 atoms, bands at 1 k-point, spin-polarised): 15 s (18 k-points) and 17 s (24 k-points) on 4 vCPUs (AMD EPYC).", "HSE06 single point (28 atoms, 18 k-points, spin-polarised): 25 s on 16 vCPUs (AMD EPYC).", "HSE06 single point, 3 runs (56 atoms, 6 k-points, spin-polarised, cell with vacuum): 26 to 33 min each on 16 vCPUs (AMD EPYC), summing to 90 min.", "Together these used 41 vCPU-hours.", "These runs were for 4 cuts of its faces together."]}}